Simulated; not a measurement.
{"formula": "ScAl3C3", "space_group": "P6_3/mmc", "property": "point defect", "of": {"defect": "Al on Sc's site"}, "method": {"name": "HSE06 supercell at one k-point, with the atoms held where r²SCAN left them after a search in PBEsol, and corrected for its size", "program": "VASP 6.6.1, with our DFT code for the band gap and the permittivities, and pydefect 0.10.1 for the correction", "known_error": "This sort of defect wasn't checked systematically, but donors' levels deeper than 0.1 eV were 0.3 eV from measured ones on average, and anion vacancies' 0.5 eV."}, "notes": ["Charges from +2 to −2 were calculated, in a supercell of 126 atoms whose images lie 10.0 Å apart. There, at one mean-value k-point, away from Γ, VASP relaxed 13 defect structures with PBEsol, and then, with r²SCAN, the best at each charge that the defect held. A relaxation stops, often at its first step in the second functional, once it is predicted to gain under 4 meV more in the first or 8 meV in the second, and that gain is counted. One that runs out of steps may have up to 50 meV left. The size correction (after Kumagai and Oba) uses a static permittivity of 22 to over 200 by axis.", "VASP then ran HSE06 on one of the defect's structures and on the perfect cell, with the atoms held. Those are the states that were stable in r²SCAN or might become so, and the hybrid hasn't tested any other charge. The valence-band top is the perfect cell's highest level, moved by r²SCAN's step from its k-point to the true top, and the gap of 0.7 eV is HSE06's by our DFT code.", "An electron that might trap itself beside it wasn't sought. Only the nearest neighbours are listed, so longer bonds may be left out.", "The remaining notes are on the crystal's structure and ground state.", "In an intermetallic compound, boride, carbide or silicide of a transition metal, the gap in r²SCAN can be too wide as well as too narrow."], "structure": {"cell": {"a": 3.346, "c": 16.722}, "sites": [["Sc", "2a", 0, 0, 0], ["Al", "2c", "1/3", "2/3", 0.25], ["Al", "4f", "1/3", "2/3", 0.6295], ["C", "2d", "1/3", "2/3", 0.75], ["C", "4f", "1/3", "2/3", 0.0869]], "relaxed_in": "r²SCAN", "starting_structure": "a measured one from the Crystallography Open Database"}, "values": {"host_band_gap_eV": 0.74, "stable_charges": [0], "transition_levels": []}, "ground_state": {"method": "r²SCAN", "program": "our DFT code", "energy_above_hull_meV_per_atom": 0, "magnetic_order": "none"}, "notes_on_the_results": {"notes": ["The defect is neutral at every Fermi level, with no level found in the gap. No positive state was found to be stable in the gap. No negative state was found to be stable in the gap.", "Counting from the valence-band top, the study from r²SCAN's energies, in the same gap, has no level in the gap.", "At a charge of 0, it has 6 C at 2.35 to 2.40 Å and 6 Al at 2.87 to 2.90 Å, where Sc had 6 C at 2.42 Å and 6 Al at 2.90 Å."]}, "run_times": {"this_property": ["Our DFT code, r²SCAN single point (14 atoms, 98 k-points): 6 s on 4 vCPUs (AMD EPYC).", "Our DFT code, HSE06 single point (14 atoms, 128 k-points): 22 s on 16 vCPUs (AMD EPYC).", "Our DFT code, r²SCAN single point with band energies (14 atoms, 162 k-points, bands at 4 k-points): 6 s on 4 vCPUs (AMD EPYC).", "Our DFT code, r²SCAN DFPT Γ-point phonons, permittivity and Born charges with their ground state (14 atoms, 128 k-points, 363-point k-mesh for the density and further k-points of its own for the field's response): 25 s on 16 vCPUs (AMD EPYC).", "Our DFT code, r²SCAN DFPT Γ-point phonons with their ground state (14 atoms, 507 k-points): 32 s on 16 vCPUs (AMD EPYC).", "pydefect, finite-size charge corrections, 13 runs: 2 to 9 s each on 4 vCPUs (AMD EPYC), summing to 55 s.", "Its runs, timed or not, include those on the perfect crystal, and the semilocal search for the defect's structures."]}}